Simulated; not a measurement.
{"formula": "YCu3Pt4O12", "space_group": "Im-3", "property": "magnetocrystalline anisotropy and orbital moments", "method": {"name": "r²SCAN with spin–orbit coupling, by second variation with a local stand-in for r²SCAN's exchange–correlation kernel in the spins' response", "program": "dft", "known_error": "On 20 ferromagnetic metals in our tests, given their measured structures and orders, it had the measured easy direction for 15 and the anisotropy constant within a factor of two for 10, but another order can reverse its sign."}, "notes": ["These values belong to the calculated collinear order, which may well not be the real one, and another order would have others.", "The finest k-mesh has 216 points, with 123 empty bands and a smearing of 0.1 eV.", "By its cubic symmetry the crystal has no anisotropy of second order.", "The remaining notes are on the crystal's structure and ground state.", "r²SCAN+U can choose the wrong magnetic order, or give one to a crystal that really has none."], "caution": "The crystal's structure or ground state is in some doubt; see the notes after the results.", "structure": {"cell": {"a": 7.545}, "sites": [["Y", "2a", 0, 0, 0], ["Cu", "6b", 0, 0.5, 0.5], ["Pt", "8c", 0.25, 0.25, 0.25], ["O", "24g", 0, 0.1653, 0.2989]], "relaxed_in": "r²SCAN+U (U = 3 eV on Cu)", "starting_structure": "a calculated one from the Open Quantum Materials Database"}, "values": {"anisotropy_constant_MJ_per_m3": null}, "ground_state": {"method": "r²SCAN+U", "program": "dft", "energy_above_hull_meV_per_atom": 101, "magnetic_order": "ferromagnetic", "kind_of_order_is_decided_in_this_method": false}, "notes_on_the_results": {"notes": ["None of the figures below is given as a value, since it is an oxide or a halide that comes out as a metal, which is often false and then spoils the anisotropy.", "Spin–orbit coupling is added to the collinear state by second variation. In r²SCAN the spin moments within atomic spheres are Cu 0.54, Pt −0.04, O 0.06 μB. This calculation leaves out the U, so its moments and gap differ from the ground state's. The net spin moment gives μ₀M = 0.12 T.", "Orbital moments within atomic spheres, in second variation, with the spins along a, and positive where parallel to the atom's spin: Cu 0.029; Pt 0.012 μB.", "The remaining notes are on the crystal's structure and ground state.", "The magnetic order is undecided, since the lowest states are too close to rank with confidence.", "The ground state's Fermi level lies about 0.2 eV above a gap of about 1.0 eV, with 1 electron between them for every 20 atoms.", "The crystal comes out as a metal with its U, which suits insulators: a U favours moments, and an order of charges or orbitals that would open a gap can be missed."]}, "run_times": {"this_property": ["r²SCAN single point with force-theorem magnetic anisotropy (20 atoms, 6×6×6 k-mesh, spin-polarised): 39 s on 16 vCPUs (Intel Xeon)."]}}